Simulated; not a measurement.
{"formula": "LiNiPO4", "space_group": "Pnma", "property": "relaxed structure and ground state", "method": {"name": "optB88-vdW", "program": "VASP 6.6.1", "in_general": "The crystal is relaxed with density functional theory in VASP, a plane-wave PAW code, using optB88-vdW, a nonlocal van der Waals functional, with spin. DFT starts from a learned potential's guess (PET-MAD or PET-OMat) where that lies near the starting structure, and from the starting structure too where the guess goes far. A few collinear magnetic orders are tried wherever a moment survives, and the relaxation keeps the starting symmetry unless such an order lowers it. All this is at 0 K, for perfectly ordered crystals, without zero-point energy, spin–orbit coupling or a Hubbard U. VASP gives the energies, forces and stresses, and our own optimiser moves the atoms and the cell, with the stress corrected for the finite cutoff.", "caveats": ["This functional's exchange is a GGA's, which makes a magnetic insulator's gap far too narrow, or closes it. In our test rev-vdW-DF2 gave NiCl₂ 1.0 eV, where HSE06 gave 4.2."]}, "notes": ["This functional's exchange is a GGA's, which makes a magnetic insulator's gap far too narrow, or closes it. In our test rev-vdW-DF2 gave NiCl₂ 1.0 eV, where HSE06 gave 4.2."], "structure": {"cell": {"a": 10.045, "b": 5.872, "c": 4.696}, "sites": [["Li", "4a", 0, 0, 0], ["Ni", "4c", 0.2256, 0.25, 0.4858], ["P", "4c", 0.4064, 0.25, 0.9195], ["O", "4c", 0.05, 0.25, 0.7048], ["O", "4c", 0.4034, 0.25, 0.246], ["O", "8d", 0.1659, 0.5406, 0.2763]], "relaxed_in": "optB88-vdW", "starting_structure": "a measured one from the Crystallography Open Database", "before_relaxation": {"space_group": "Pnma", "cell": {"a": 10.032, "b": 5.854, "c": 4.677}, "sites": [["Li", "4a", 0, 0, 0], ["Ni", "4c", 0.2244, 0.25, 0.4825], ["P", "4c", 0.4057, 0.25, 0.9167], ["O", "4c", 0.0508, 0.25, 0.6978], ["O", "4c", 0.3992, 0.25, 0.2427], ["O", "8d", 0.1668, 0.5439, 0.2783]]}}, "values": {"volume_Å3_per_atom": 9.89, "density_g_per_cm3": 3.85, "formation_energy_eV_per_atom": -2.035, "band_gap_eV": 1.46, "least_direct_gap_eV": 1.52, "magnetic_order": "antiferromagnetic", "net_spin_moment_μB_per_formula_unit": 0.0, "largest_atomic_spin_moment_μB": 1.55}, "measured": ["Measured at an unlisted temperature: a = 10.032 Å, b = 5.854 Å and c = 4.677 Å (Abrahams and Easson, Acta Crystallographica C, 1993; COD 2001689). The relaxed volume is 0.8% larger. In the measured cell, the relaxed fractional coordinates put every atom within 0.05 Å of its measured place."], "notes_on_the_results": {"notes": ["Relaxed LiNiPO₄: space group Pnma, 28 atoms in the primitive cell, 9.89 Å³ per atom, 3.85 g/cm³", "Neighbours: Li has 6 O (2 at 2.08 and 4 at 2.13 Å) [LiO₆ octahedron, angles 73 to 107°]. Ni has 6 O at 2.04 to 2.14 Å [NiO₆ octahedron, angles 70 to 112°]. P has 4 O (1 at 1.53, 1 at 1.56 and 2 at 1.58 Å). O1 has 1 P at 1.56 Å, 1 Ni at 2.04 Å and 2 Li at 2.08 Å. O2 has 1 P at 1.53 Å, 1 Ni at 2.11 Å and 2 Li at 2.13 Å. O3 has 1 P at 1.58 Å, 2 Ni at 2.06 and 2.14 Å and 1 Li at 2.13 Å. The shortest Li–Li distance is 2.94 Å, Li–Ni 3.12 Å and Ni–Ni 3.79 Å.", "Formation energy: −2.035 eV per atom, from bcc Li (space group Im-3m), ferromagnetic fcc Ni (space group Fm-3m), black P (space group Cmce; measured enthalpies usually start from red P or else from white P, which lies higher) and O₂ molecules.", "Magnetism: antiferromagnetic, with no net moment. Spins are opposed in all of the Ni–Ni pairs at 3.79 Å and in none at 4.70 Å. The spins form alternating (010) layers, 2.9 Å apart. The moments within atomic spheres, whose radii are about 0.4 of each atom's shortest bond and so grow with it, are Ni ±1.55, O1 ±0.04, O2 ±0.04 μB.", "This is the lowest state found from 13 collinear starts. On the structure relaxed from parallel spins, rougher runs with fewer k-points give the states these energies in meV per Ni, by the share of Ni–Ni pairs that are opposed: this order (all at 3.79 Å, none at 4.69 Å and none at 5.49 Å), −30; half at 3.79 Å, all at 4.69 Å and all at 5.49 Å, −22; half at 3.79 Å, none at 4.69 Å and none at 5.49 Å, −22; half at 3.79 Å, none at 4.69 Å and half at 5.49 Å, −22; parallel, 0. With each relaxed and with the full k-points, this state lies 31 meV per Ni below parallel spins. The list leaves out further states, from −21 up.", "Band gap (optB88-vdW): 1.46 eV, indirect, from Γ to the zone-boundary point k = (0, 0.5, 0.5). The least direct gap is 1.52 eV, at the zone-boundary point k = (0, 0.5, 0.5). Here k is in the reciprocal axes of the conventional cell."]}, "run_times": {"this_calculation": ["The learned potential PET-OMat, first guess at the structure, which DFT may not use (28 atoms): 10 s on 4 vCPUs (AMD EPYC).", "VASP, optB88-vdW single point, 19 runs: from 56 s (28 atoms, 18 k-points, light settings) to 8.6 min (56 atoms, 12 k-points, spin-polarised, light settings) on 32 vCPUs, summing to 63 min.", "The learned potential PET-OMat, finite-difference Hessian to precondition DFT's relaxation, 2 runs (28 atoms): 11 to 12 s each on 4 vCPUs (AMD EPYC).", "VASP, optB88-vdW relaxation, 2 runs (28 atoms, 16 k-points, spin-polarised, 3 steps): 5.5 to 6.0 min each on 32 vCPUs (AMD EPYC).", "VASP, optB88-vdW single point with band energies (28 atoms, 105 k-points, bands at 102 k-points, spin-polarised): 17 min on 32 vCPUs (AMD EPYC).", "Together these used 49 vCPU-hours."]}}